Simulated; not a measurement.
{"formula": "NaBaPdH3", "space_group": "P6_3/mmc", "property": "point defect", "of": {"defect": "H vacancy"}, "method": {"name": "HSE06 supercell at one k-point, with the atoms held where r²SCAN left them after a search in PBEsol, and corrected for its size", "program": "VASP 6.6.1, with our DFT code for the band gap and the permittivities, and pydefect 0.10.1 for the correction"}, "notes": ["Charges from +3 to −1 were calculated, in a supercell of 72 atoms whose images lie 10.5 Å apart. There, at one mean-value k-point, away from Γ, VASP relaxed nine defect structures with PBEsol, and then, with r²SCAN, the best at each charge that the defect held. A relaxation stops, often at its first step in the second functional, once it is predicted to gain under 4 meV more in the first or 8 meV in the second, and that gain is counted. One that runs out of steps may have up to 50 meV left. The size correction (after Kumagai and Oba) uses a static permittivity of 12.8 to 17.0 by axis.", "The remaining notes are on the crystal's structure and ground state.", "The gap in r²SCAN is typically 20 to 30% too narrow, by our tests."], "structure": {"cell": {"a": 6.066, "c": 6.055}, "sites": [["Na", "2a", 0, 0, 0], ["Ba", "2c", "1/3", "2/3", 0.25], ["Pd", "2d", "1/3", "2/3", 0.75], ["H", "6h", 0.8312, 0.6624, 0.25]], "relaxed_in": "r²SCAN", "starting_structure": "a calculated one from the Materials Project"}, "values": {"host_band_gap_eV": 2.34, "stable_charges": [1, 0, -1], "transition_levels": [{"charges": "+1/0", "above_valence_band_eV": 1.33, "below_conduction_band_eV": 1.02}, {"charges": "0/-1", "above_valence_band_eV": 1.91, "below_conduction_band_eV": 0.44}]}, "ground_state": {"method": "r²SCAN", "program": "our DFT code", "energy_above_hull_meV_per_atom": 0, "magnetic_order": "none"}, "notes_on_the_results": {"notes": ["VASP then ran HSE06 on three of the defect's structures and on the perfect cell, with the atoms held. Those are the states that were stable in r²SCAN or might become so, and the hybrid hasn't tested any other charge. The valence-band top is the perfect cell's highest level, moved by r²SCAN's step from its k-point to the true top, and the gap of 2.3 eV is HSE06's by our DFT code.", "As the Fermi level rises through the gap, the defect's charge goes from +1 to 0, then −1. (+1/0) lies 1.33 eV above the valence-band top and 1.02 eV below the conduction-band bottom. (0/−1) lies 1.91 eV above the valence-band top and 0.44 eV below the conduction-band bottom.", "Counting from the valence-band top, the study from r²SCAN's energies, in the same gap, has (+1/0) at 1.32 eV; (0/−1) at 1.86 eV.", "At a charge of +1, its nearest Pd (at first 1.73 Å away) moves about 0.4 Å outwards. At a charge of 0, with one unpaired electron and 56% of the atoms' spin on one Pd and four Ba, its nearest Pd (at first 1.73 Å away) moves about 0.3 Å outwards. At a charge of −1, its nearest Pd (at first 1.73 Å away) moves about 0.1 Å inwards."], "on_the_method": {"known_error": "This sort of defect wasn't checked systematically, but donors' levels deeper than 0.1 eV were 0.3 eV from measured ones on average, and anion vacancies' 0.5 eV."}}, "run_times": {"this_property": ["Our DFT code, r²SCAN single point (12 atoms, 4×4×4 k-mesh): 6 s on 4 vCPUs (AMD EPYC).", "Our DFT code, HSE06 single point with band energies (12 atoms, 4×4×4 k-mesh, bands at 4 k-points): 49 s on 16 vCPUs (AMD EPYC).", "Our DFT code, r²SCAN single point with band energies (12 atoms, 5×5×5 k-mesh, bands at 4 k-points): 8 s on 4 vCPUs (AMD EPYC).", "Our DFT code, r²SCAN DFPT Γ-point phonons, permittivity and Born charges with their ground state (12 atoms, 5×5×5 k-mesh, further k-points of its own for the field's response): 33 s on 16 vCPUs (AMD EPYC).", "Our DFT code, r²SCAN DFPT Γ-point phonons with their ground state (12 atoms, 7×7×7 k-mesh): 29 s on 16 vCPUs (AMD EPYC).", "pydefect, finite-size charge corrections, 11 runs: 2 to 3 s each on 4 vCPUs (AMD EPYC), summing to 28 s.", "Its runs, timed or not, include those on the perfect crystal, and the semilocal search for the defect's structures."]}}